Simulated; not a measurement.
{"material": "amorphous SiO₂/largely crystalline HfO₂ with an oxide layer of 75% Tb and 25% Mg", "family": "dipole layers between amorphous silica and largely crystalline hafnia", "design": {"dopant": "Tb", "codopant": "Mg", "share": 25}, "added_cations_1e14_per_cm2": {"Mg": 1.81, "Tb": 5.44}, "method": "Learned potentials made this structure. NEP89 quenched the two films, and PET-MAD relaxed them, and then, with every mass set to 25 u, melted the middle of the stack at 5000 K, held it at 3200 K for 4.5 ps, cooled it to 1400 K in 9 ps and then to 100 K, and relaxed it. r²SCAN in our DFT code at 500 eV (PAW, Γ point, dipole correction) then relaxed it for up to 12 steps, towards 0.12 eV/Å. Atoms tagged 0 stayed where the potentials put them, and those tagged 2 moved as one body. The undoped stacks' and crystalline oxides' values were calculated beforehand in our DFT code, with the same PAW files. A threshold shift is the vacuum step of a blank, which is the same stack with a layer of HfO₂, less this stack's. The learned potential is poor for open 4f shells, so it melted Y in place of Tb, and only the DFT relaxation tells the two apart. There Tb is trivalent, with its 4f electrons held in the core, so their levels are left out of the gap.", "check_against_measurements": "This method missed its check: for six elements, differences between mean shifts were 0.32 V off, where 0.25 was allowed and predicting no change gives 0.44. That supports a large change's direction, and not its size. The other quantities are unchecked. No measured shift was compared for Tb.", "limits": "There is no silicon channel, gate metal or fixed charge, and the layer was put at the interface by hand. The potentials have no explicit long-range electrostatics. PET-MAD's energies favour large dipoles more than r²SCAN's do, so it probably exaggerates differences between layers. The slab's free faces can set its gap. The melt's height is fixed by an assumed volume for each oxide, which the added thickness mostly repeats.", "note": "This is one small glass. Its step scatters from glass to glass by 0.6 to 1.2 V, depending on the layer, so only the mean of many is a prediction. A state's shares are as our DFT code divides it among the atoms, and another division would give other shares.", "caution": "Some of these results are doubtful; see the notes after them.", "zero_of_the_shifts": "The blank only adds HfO₂ to HfO₂, which should shift nothing, yet its vacuum step lies 0.26 ± 0.05 V from that of the stack with no layer, for an unknown cause. So the zero of these shifts is unsure by about that much, and those from the blank were mostly more negative than the measured ones.", "threshold_shift_of_all_cells_V": {"mean": -0.389, "standard_error": 0.071, "cells": 128, "mean_from_the_stack_with_no_layer": -0.124}, "r2SCAN": {"vacuum_step_hafnia_less_silica_eV": -0.827, "slab_gap_eV": 3.991, "highest_filled_state_shares": {"Si": 0.0, "O": 0.95, "Hf": 0.05, "Mg": 0.0, "Tb": 0.0}, "lowest_empty_state_shares": {"Si": 0.01, "O": 0.45, "Hf": 0.49, "Mg": 0.0, "Tb": 0.04}, "threshold_shift_V": -0.577, "largest_force_left_eV_per_angstrom": 0.112, "dopants": {"Mg": {"effective_coordination_number": 3.51, "oxygen_bond_angstrom": 1.999, "share_of_its_oxygens_on_Si": 1.0, "share_of_its_oxygens_on_Hf": 0.33}, "Tb": {"effective_coordination_number": 5.03, "oxygen_bond_angstrom": 2.294, "share_of_its_oxygens_on_Si": 0.27, "share_of_its_oxygens_on_Hf": 0.77}}, "Si_O_Si_bridges": 39, "oxygens_on_one_Si": 18, "O_O_bonds": 0}, "structure_from_the_learned_potentials": {"cell_angstrom": [10.5, 10.5, 29.0], "elements": "Si O Si O O Si Si O Si O O O O Si O Si O O O O Si O Si O O Si Si Si O O O O Si O O Si O O O Si O O O Si O Si O O O O O O O Si Si O O O O O O O Si Si Si O Si O O Si O O O Hf O O O Hf Hf O Hf O O O O O O O O O O Hf O O O Hf O O O Hf O O O O O Hf O O O Hf O Hf O Hf Hf O Hf O O O O O Hf Hf O Hf Hf O O O Hf O Hf Hf O O Hf O O O Hf O Hf Hf Mg O Tb O Mg O Tb O Tb O Tb O O O O Tb O O Tb", "tags": "0000110001101111111110100001111010101101010011010100110011100000000011001221112122121221222111111121221122212212212212111222111122122112212221111111111111111111111", "positions_angstrom": [[4.75, 7.036, 8.798], [2.42, 5.132, 6.052], [0.911, 1.338, 6.317], [9.968, 1.146, 5.548], [7.192, 2.649, 12.013], [7.44, 5.734, 9.454], [4.015, 5.354, 6.429], [6.361, 6.863, 9.008], [9.177, 10.267, 5.981], [7.118, 0.306, 13.793], [3.554, 9.935, 11.29], [8.077, 5.046, 8.15], [0.307, 3.292, 13.835], [4.054, 0.936, 11.116], [8.406, 6.485, 10.476], [1.921, 8.576, 13.751], [2.408, 4.52, 10.755], [10.229, 6.718, 12.361], [4.461, 1.12, 9.567], [2.134, 8.664, 9.642], [1.239, 4.557, 9.59], [4.184, 5.686, 8.038], [3.115, 8.459, 10.91], [8.884, 2.545, 8.262], [4.571, 6.675, 5.641], [6.017, 2.934, 6.404], [1.333, 4.062, 6.645], [6.377, 4.085, 11.774], [2.501, 7.947, 12.318], [4.584, 4.814, 15.197], [2.956, 2.054, 11.576], [9.097, 10.41, 7.621], [9.613, 2.308, 14.085], [2.568, 8.235, 5.66], [3.285, 2.335, 15.215], [8.727, 3.839, 7.289], [2.868, 9.501, 14.695], [7.04, 0.826, 9.825], [7.56, 3.459, 6.2], [9.433, 7.47, 11.215], [10.188, 4.301, 6.652], [6.829, 4.508, 10.298], [1.618, 2.688, 5.811], [0.97, 7.788, 9.013], [1.124, 6.183, 9.233], [6.383, 1.615, 13.081], [4.386, 8.223, 7.737], [9.716, 0.888, 14.952], [6.209, 0.022, 7.656], [9.702, 0.781, 10.041], [0.701, 8.116, 7.479], [10.209, 9.089, 5.46], [10.432, 3.878, 10.199], [3.207, 3.642, 11.833], [6.171, 10.5, 6.026], [0.667, 1.459, 7.916], [10.14, 8.219, 9.906], [2.79, 4.212, 13.34], [4.207, 7.407, 10.292], [5.818, 1.536, 5.565], [7.659, 10.104, 5.451], [1.819, 3.884, 8.167], [4.148, 8.184, 6.115], [5.887, 1.155, 8.766], [1.2, 8.951, 6.174], [4.926, 4.071, 6.012], [9.696, 1.158, 8.507], [5.078, 9.391, 5.525], [9.324, 1.475, 12.68], [3.243, 3.892, 14.954], [1.77, 10.483, 6.186], [5.759, 2.565, 7.975], [1.041, 0.705, 16.923], [4.373, 2.54, 23.125], [0.373, 9.544, 21.537], [7.504, 4.467, 19.901], [2.422, 2.637, 17.95], [8.19, 9.363, 19.438], [7.039, 7.79, 22.022], [3.866, 5.943, 17.866], [4.376, 6.039, 23.124], [3.23, 0.791, 23.547], [9.101, 1.835, 17.494], [5.672, 7.789, 23.495], [9.825, 5.435, 15.568], [0.375, 6.042, 21.537], [5.624, 9.543, 21.538], [5.27, 8.585, 15.865], [0.42, 4.29, 23.492], [8.149, 2.54, 21.733], [8.152, 6.041, 21.732], [0.576, 1.772, 18.547], [7.1, 6.22, 15.625], [4.57, 0.774, 18.994], [5.109, 3.318, 18.826], [3.485, 2.446, 19.672], [6.779, 5.041, 12.996], [5.877, 2.6, 14.217], [8.48, 4.291, 23.545], [2.159, 4.85, 17.987], [5.621, 2.542, 21.538], [3.231, 7.791, 23.546], [1.946, 0.984, 19.895], [2.246, 8.005, 19.997], [0.37, 2.539, 21.534], [9.625, 2.539, 23.121], [3.229, 4.291, 23.549], [5.747, 0.87, 16.616], [5.671, 4.289, 23.494], [9.628, 9.54, 23.125], [7.252, 0.701, 19.76], [9.624, 6.039, 23.122], [0.423, 0.792, 23.494], [6.504, 4.412, 14.867], [1.788, 4.291, 22.021], [2.901, 9.541, 21.735], [9.705, 10.323, 16.675], [5.624, 6.04, 21.537], [1.812, 7.199, 14.639], [0.895, 6.353, 18.262], [2.354, 4.196, 19.925], [8.482, 0.792, 23.549], [4.375, 9.541, 23.124], [7.038, 0.791, 22.023], [6.966, 3.65, 17.072], [8.839, 6.978, 16.175], [0.861, 8.354, 18.641], [0.001, 3.819, 18.308], [2.898, 2.541, 21.736], [2.902, 6.04, 21.735], [6.32, 1.797, 18.296], [5.671, 0.792, 23.496], [1.788, 0.79, 22.02], [9.177, 9.997, 13.361], [7.8, 9.635, 17.412], [8.15, 9.541, 21.741], [1.79, 7.79, 22.02], [2.844, 8.97, 17.673], [8.481, 7.788, 23.548], [0.422, 7.792, 23.493], [7.037, 4.29, 22.02], [10.118, 10.249, 18.77], [6.636, 9.852, 15.677], [8.976, 3.829, 16.862], [9.24, 2.503, 10.935], [8.487, 8.951, 15.039], [6.15, 5.288, 18.519], [8.606, 8.847, 11.746], [8.311, 9.912, 10.041], [5.246, 0.966, 12.185], [3.168, 0.531, 16.288], [8.458, 5.798, 17.782], [3.475, 7.417, 16.161], [9.567, 7.838, 19.564], [0.741, 5.405, 13.807], [8.469, 3.177, 14.922], [4.789, 3.876, 11.689], [2.132, 4.703, 15.868], [0.501, 9.316, 13.46], [9.502, 5.617, 19.711], [6.766, 8.018, 19.765], [10.352, 8.407, 16.778], [4.07, 9.188, 19.646]]}, "structure_after_r2SCAN": {"cell_angstrom": [10.5, 10.5, 29.0], "elements": "Si O Si O O Si Si O Si O O O O Si O Si O O O O Si O Si O O Si Si Si O O O O Si O O Si O O O Si O O O Si O Si O O O O O O O Si Si O O O O O O O Si Si Si O Si O O Si O O O Hf O O O Hf Hf O Hf O O O O O O O O O O Hf O O O Hf O O O Hf O O O O O Hf O O O Hf O Hf O Hf Hf O Hf O O O O O Hf Hf O Hf Hf O O O Hf O Hf Hf O O Hf O O O Hf O Hf Hf Mg O Tb O Mg O Tb O Tb O Tb O O O O Tb O O Tb", "tags": "0000110001101111111110100001111010101101010011010100110011100000000011001221112122121221222111111121221122212212212212111222111122122112212221111111111111111111111", "positions_angstrom": [[4.75, 7.036, 8.798], [2.42, 5.132, 6.052], [0.911, 1.338, 6.317], [9.968, 1.146, 5.548], [7.245, 2.651, 11.878], [7.459, 5.76, 9.438], [4.015, 5.354, 6.429], [6.361, 6.863, 9.008], [9.177, 10.267, 5.981], [7.292, 0.385, 13.663], [3.575, 9.932, 11.296], [8.077, 5.046, 8.15], [0.585, 3.366, 13.775], [4.082, 0.935, 11.138], [8.401, 6.528, 10.464], [2.051, 8.669, 13.682], [2.383, 4.512, 10.76], [10.264, 6.788, 12.319], [4.476, 1.112, 9.585], [2.134, 8.676, 9.635], [1.235, 4.57, 9.574], [4.184, 5.686, 8.038], [3.132, 8.465, 10.886], [8.884, 2.545, 8.262], [4.571, 6.675, 5.641], [6.017, 2.934, 6.404], [1.333, 4.062, 6.645], [6.418, 4.085, 11.687], [2.552, 7.904, 12.282], [4.817, 4.919, 15.104], [2.986, 2.057, 11.597], [9.097, 10.41, 7.621], [9.833, 2.439, 13.951], [2.568, 8.235, 5.66], [3.524, 2.447, 15.087], [8.727, 3.839, 7.289], [3.081, 9.58, 14.534], [7.057, 0.844, 9.808], [7.56, 3.459, 6.2], [9.433, 7.518, 11.192], [10.188, 4.301, 6.652], [6.876, 4.498, 10.22], [1.618, 2.688, 5.811], [0.97, 7.788, 9.013], [1.154, 6.193, 9.226], [6.484, 1.658, 12.998], [4.386, 8.223, 7.737], [9.9, 1.017, 14.806], [6.209, 0.022, 7.656], [9.693, 0.776, 10.034], [0.701, 8.116, 7.479], [10.209, 9.089, 5.46], [10.397, 3.933, 10.148], [3.271, 3.646, 11.781], [6.171, 10.5, 6.026], [0.667, 1.459, 7.916], [10.133, 8.23, 9.862], [3.007, 4.324, 13.265], [4.219, 7.411, 10.282], [5.818, 1.536, 5.565], [7.659, 10.104, 5.451], [1.819, 3.884, 8.167], [4.148, 8.184, 6.115], [5.887, 1.155, 8.766], [1.2, 8.951, 6.174], [4.926, 4.071, 6.012], [9.696, 1.158, 8.507], [5.078, 9.391, 5.525], [9.48, 1.637, 12.563], [3.476, 4.003, 14.861], [1.77, 10.483, 6.186], [5.759, 2.565, 7.975], [1.336, 0.847, 16.744], [4.716, 2.699, 22.951], [0.716, 9.703, 21.363], [7.833, 4.611, 19.733], [2.726, 2.787, 17.792], [8.496, 9.522, 19.279], [7.382, 7.949, 21.848], [4.139, 6.094, 17.725], [4.719, 6.198, 22.95], [3.573, 0.95, 23.373], [9.4, 1.994, 17.317], [6.015, 7.948, 23.32], [10.094, 5.564, 15.407], [0.718, 6.201, 21.362], [5.967, 9.702, 21.364], [5.476, 8.79, 15.815], [0.763, 4.449, 23.317], [8.492, 2.699, 21.559], [8.495, 6.2, 21.557], [0.889, 1.916, 18.378], [7.372, 6.334, 15.444], [4.887, 0.921, 18.826], [5.424, 3.479, 18.672], [3.8, 2.595, 19.495], [6.85, 5.077, 12.856], [6.076, 2.69, 14.126], [8.823, 4.449, 23.37], [2.435, 5.0, 17.85], [5.964, 2.7, 21.364], [3.574, 7.95, 23.372], [2.264, 1.13, 19.72], [2.555, 8.164, 19.829], [0.713, 2.698, 21.36], [9.968, 2.698, 22.947], [3.572, 4.45, 23.375], [6.068, 1.04, 16.466], [6.014, 4.448, 23.32], [9.971, 9.698, 22.951], [7.577, 0.872, 19.602], [9.967, 6.198, 22.948], [0.766, 0.95, 23.32], [6.729, 4.51, 14.768], [2.131, 4.45, 21.847], [3.244, 9.7, 21.56], [9.994, 10.478, 16.522], [5.967, 6.199, 21.363], [1.905, 7.342, 14.628], [1.194, 6.522, 18.118], [2.667, 4.343, 19.764], [8.825, 0.951, 23.375], [4.718, 9.7, 22.949], [7.381, 0.949, 21.849], [7.259, 3.805, 16.91], [9.113, 7.116, 15.987], [1.155, 8.514, 18.493], [0.313, 3.976, 18.128], [3.242, 2.7, 21.562], [3.245, 6.198, 21.56], [6.634, 1.964, 18.143], [6.014, 0.951, 23.322], [2.131, 0.949, 21.845], [9.35, 10.134, 13.212], [8.088, 9.798, 17.27], [8.493, 9.7, 21.566], [2.133, 7.949, 21.846], [3.091, 9.102, 17.507], [8.824, 7.947, 23.374], [0.765, 7.951, 23.318], [7.38, 4.449, 21.846], [10.41, 10.424, 18.614], [6.901, 9.979, 15.572], [9.278, 3.99, 16.698], [9.167, 2.556, 10.818], [8.731, 9.077, 14.883], [6.455, 5.483, 18.363], [8.648, 8.906, 11.708], [8.299, 9.899, 9.978], [5.279, 0.982, 12.207], [3.477, 0.605, 16.138], [8.749, 5.957, 17.601], [3.714, 7.521, 16.013], [9.866, 8.005, 19.43], [0.987, 5.516, 13.651], [8.702, 3.34, 14.757], [4.844, 3.839, 11.532], [2.375, 4.834, 15.754], [0.674, 9.451, 13.318], [9.823, 5.774, 19.546], [7.051, 8.176, 19.557], [10.595, 8.551, 16.649], [4.422, 9.308, 19.465]]}, "notes_on_the_results": {"known_limit": "Where our DFT code holds a lanthanide's 4f shell in the core, it uses pslibrary's PAW files with an added f projector. That projector was set by agreement with VASP, so a repeat in VASP isn't wholly independent. "}, "run_times": ["melt and quench of 2 cells with the learned potential PET-MAD, 64 runs (163 atoms): 2,876 to 5,284 s each on 4 vCPUs (AMD EPYC, Intel Xeon).", "r²SCAN relaxation in our DFT code, 128 runs (163 atoms): 132 to 1,214 s each on 16 vCPUs (AMD EPYC, Intel Xeon).", "HSE06 single point in our DFT code, 4 runs (163 atoms): 536 to 1,090 s each on 16 vCPUs (AMD EPYC, Intel Xeon)."]}